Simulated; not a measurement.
{"formula": "RbNa3Cu2P2", "space_group": "Pm", "property": "refractive index and optical absorption", "method": {"name": "r²SCAN by independent particles, moved to HSE06's gap, without excitons, local fields, phonons or spin–orbit coupling", "program": "dft", "known_error": "In our tests on 54 crystals with direct gaps over 1.2 eV, it missed the refractive index measured below the gap by 3% on average, while Abbe numbers were about a quarter too high, and absorption near the edge was often only half the measured."}, "notes": ["The onsets share the error of HSE06's gap. In our tests on 80 compounds of Cu or Ag, HSE06 missed the measured gap by 0.35 eV on average, and was usually too narrow."], "values": {"refractive_index_at_long_wavelengths": 2.68, "electronic_permittivity": 7.27, "refractive_index_at_589_nm": 3.33, "refractive_index_at_589_nm_by_polarisation": {"at 18° from a": 2.74, "at 34° from c": 3.16, "along b": 4.09}, "birefringence_at_long_wavelengths": 0.704, "birefringence_at_589_nm": 1.349, "abbe_number": null, "onset_of_direct_absorption_at_1_per_μm_eV": 1.58, "onset_above_band_gap_eV": 0.37, "onset_of_direct_absorption_at_10_per_μm_eV": 2.0, "direct_absorption_at_589_nm_per_μm": 16, "efficiency_of_an_ideal_solar_cell_0.5_μm_thick_by_direct_absorption_percent": 21.6}, "structure": {"cell": {"a": 5.54, "b": 5.294, "c": 6.28, "beta": 105.9}, "sites": [["Rb", "1a", 0, 0, 0], ["Na", "1a", 0.3613, 0, 0.6753], ["Na", "1b", 0.1046, 0.5, 0.3768], ["Na", "1b", 0.746, 0.5, 0.6713], ["Cu", "2c", 0.5637, 0.2573, 0.1884], ["P", "1a", 0.777, 0, 0.4531], ["P", "1b", 0.3497, 0.5, 0.9108]], "relaxed_in": "r²SCAN", "starting_structure": "a calculated one from the Open Quantum Materials Database"}, "ground_state": {"method": "r²SCAN", "program": "dft", "energy_above_hull_meV_per_atom": 54, "magnetic_order": "none"}, "notes_on_the_results": {"notes": ["Every transition is moved up by 0.59 eV, which makes the least direct gap 1.56 eV, as in HSE06. The band gap in HSE06 is 1.20 eV, and without phonons nothing is absorbed between the two.", "The transition across r²SCAN's least direct gap, at Γ, is allowed: its Kane energy 2|p|²/m is 1.87 eV, as a mean over polarisations.", "Some polarisation reaches 1 per μm at 1.56 eV, and at 1.92 eV all of them do, a spread of 0.35 eV. The first polarisation lies along b and the last at 9° from a, 90° apart.", "Up to 9 eV, the mean ε₂, smoothed by 0.1 eV, has peaks of 6.3 at 2.2 eV and 8.1 at 4.2 eV.", "Light of 589 nm lies above the direct gap, so the index there is the real part of a complex one, which we haven't tested and which can change fast with the wavelength. The mean index doesn't rise from 656 nm to 486, where it is 3.27 and 2.76, so it has no Abbe number.", "The mean indices, the absorption, its onsets and the efficiency are from n and k averaged over the three principal polarisations, whose permittivities are the eigenvalues of the complex tensor. The electronic permittivity is the mean of those eigenvalues in the static limit, and so needn't be the mean index squared. At 589 nm the three polarisations have indices of 2.74, 3.16 and 4.09, and coefficients 4πk/λ of 2.7, 2.6 and 43 per μm. The onsets that are given for single polarisations are for linear ones, which needn't be these. Where the polarisations differ much, a real film or powder can be far from their mean, depending on its grains' size and orientation.", "Sunlight (AM1.5G) offers 39.9 mA/cm² above the band gap of 1.20 eV, of which a film 500 nm thick on a mirror, with no reflection at its front, absorbs 26.2 by direct transitions. With only the radiative loss of a perfect absorber with that gap, a film's efficiency would be 21.6%. With so indirect a gap a real film also absorbs with a phonon's help, as silicon does, and could be far more efficient.", "The remaining notes are on the crystal's structure and ground state.", "At its size, the gap in r²SCAN is typically 20 to 40% too narrow, by our tests, and can be under half the real one."]}, "run_times": {"this_property": ["HSE06 single point with band energies (8 atoms, 90 k-points, bands at 5 k-points): 27 s on 16 vCPUs (Intel Xeon).", "r²SCAN single point with independent-particle optics (8 atoms, 200 k-points, 100-point k-mesh for the optics, 76 bands, k·p interpolation between the k-points): 64 s on 4 vCPUs (Intel Xeon).", "r²SCAN single point with independent-particle optics (8 atoms, 200 k-points, 1 k-point for the optics, 13 empty bands): 44 s on 4 vCPUs (Intel Xeon).", "Together these used 14 vCPU-minutes."]}}